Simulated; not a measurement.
{"material": "amorphous As₂₈Ge₂₆Se₂₈Te₁₈", "nominal_atomic_percent": {"As": 28.0, "Ge": 26.0, "Se": 28.0, "Te": 18.0}, "how_its_cells_were_made": "A learned potential (a NEP) cooled 6 melts of about 100 atoms (starting temperature 1200 K) at 0.7 K/ps, under 0.3 GPa, and another, PET-MAD, annealed them. VASP, in r²SCAN+rVV10 without spin, then relaxed each glass's atoms and volume at 0 K. The melts were cooled under a load, which was chosen to bring six trial glasses near their measured densities. So fast a quench leaves more disorder than a real glass has, and the composition may really crystallise or unmix.", "cells": 6, "density": {"method": "The volume that VASP's r²SCAN+rVV10 gave after the learned potential's quench.", "known_error": "It was about 4% under the measured density in 32 chalcogenide glasses and films.", "g_per_cm3": 4.84}, "thermal_conductivity": {"method": "Calculated by the harmonic theory of Allen and Feldman, in r²SCAN+rVV10 without spin, by our plane-wave PAW DFT code. That relaxed each cell's atoms again at its volume, to 0.003 eV/Å, and found its force constants by perturbation theory, at 300 eV and Γ. They were interpolated to 4×4×4 wavevectors, with the long-ranged forces of the Born charges. Those forces are left out in cell 6, and the levels there are smeared by 0.05 eV. A mode's diffusivity sums its couplings to the others by the heat flux, and we gave that sum's delta function a Gaussian's standard deviation of 0.39 to 0.41 meV, which is four spacings of the lower half of the modes. The modes have Bose–Einstein statistics, and the structure is frozen at every temperature. Anharmonicity, the long free paths of sound waves, any electrons' heat and a film's interfaces are left out.", "known_error": "It usually reads low, and it failed its check on changes. For about 35 chalcogenide glasses and films at room temperature, it gave a median of about 0.75 of the measured value, and 0.6 to 1.15 for eight in ten. Most bulk selenides read about 0.7, as did Ge₂Sb₂Te₅, the best-measured film, while one laboratory's films and two Te-rich glasses mostly read high. It followed the changes among bulk Ge–Ga–Se glasses, but among like tellurides it did worse than assuming none. Other temperatures are unchecked, and many such glasses soften or crystallise below 600 K.", "numerical_tests": "In tests on about ten chalcogenide cells, another k-point moved the value at 300 K by up to 4%, and the recommended 500 eV by about 1% at most. Leaving out the Born charges' forces lowered it by 2 to 6%. VASP's force constants, with our own sum, gave 7% more in one cell. Twice the atoms moved GeSe₂'s by −1 ± 3%.", "at_300_k_w_per_m_k": 0.146, "its_standard_error_over_the_cells": 0.003, "by_cell_at_300_k_w_per_m_k": {"1": 0.159, "2": 0.134, "3": 0.141, "4": 0.147, "5": 0.15, "6": 0.146}, "thermal_diffusivity_at_300_k_mm2_per_s": 0.108, "by_temperature_w_per_m_k": {"100 K": 0.133, "150 K": 0.141, "200 K": 0.144, "250 K": 0.145, "300 K": 0.146, "400 K": 0.147, "500 K": 0.148, "600 K": 0.148}, "notes_on_the_results": {"cautions": ["Cell 6: Its response to a field was very uneven, or off by over 10% by the program's estimate, so it was run again without the field."]}}, "minimum_thermal_conductivity": {"method": "Cahill and Pohl's formula, for comparison, with the speeds of sound from Voigt's averages of VASP's r²SCAN+rVV10 elastic constants. For those a learned potential proposed how the ions follow a strain.", "known_error": "It reads high. For about 35 chalcogenides, the value at 300 K was a median 1.3 times the measured one, and 1.1 to 2.1 for eight in ten. Such cells' Young's moduli average about 14% under the measured ones, so the speeds are probably a little low.", "longitudinal_and_transverse_speeds_km_per_s": [2.5, 1.39], "at_300_k_w_per_m_k": 0.31, "at_high_temperature_w_per_m_k": 0.31}, "thermodynamics": {"method": "Our harmonic sums over the same r²SCAN+rVV10 modes of our DFT code, at constant volume.", "known_error": "They weren't checked against measurements. They leave out anharmonicity, expansion, the glass transition and the configurational entropy.", "heat_capacity_j_per_g_k": {"100 K": 0.206, "150 K": 0.245, "200 K": 0.264, "250 K": 0.274, "300 K": 0.279, "400 K": 0.285, "500 K": 0.288, "600 K": 0.29}, "vibrational_entropy_at_300_k_j_per_k_and_mole_of_atoms": 41.0, "zero_point_energy_mev_per_atom": 26.2}, "vibrations": {"method": "Our sums over the same harmonic r²SCAN+rVV10 modes and Allen–Feldman diffusivities of our DFT code, with the cells pooled. A participation ratio is 1 where all atoms share a mode's energy equally.", "known_error": "They weren't checked against measurements. In four cells of various glasses, VASP's wavenumbers agreed within about 5 cm⁻¹ (root mean square). So small a cell describes the lowest band poorly, and overstates a localised mode's participation ratio.", "columns": ["per cent of the modes", "their mean diffusivity in mm²/s", "per cent of the conductivity at 300 K", "their mean participation ratio at Γ", "per cent of the infrared intensity at Γ, by the Born charges of cells 1, 2, 3, 4 and 5"], "by_wavenumber_per_cm": {"0 to 20": [1.9, 0.515, 9.6, 0.35, 0.1], "20 to 40": [7.7, 0.303, 22.5, 0.42, 1.0], "40 to 60": [11.1, 0.211, 22.6, 0.42, 2.3], "60 to 80": [11.2, 0.166, 17.9, 0.45, 3.8], "80 to 100": [10.9, 0.114, 11.9, 0.45, 4.8], "100 to 120": [7.2, 0.076, 5.2, 0.36, 3.8], "120 to 140": [4.8, 0.042, 1.9, 0.23, 4.5], "140 to 160": [3.7, 0.024, 0.8, 0.14, 6.5], "160 to 180": [5.0, 0.021, 1.0, 0.13, 8.8], "180 to 200": [4.5, 0.018, 0.7, 0.12, 6.5], "200 to 220": [7.1, 0.022, 1.4, 0.14, 11.1], "220 to 240": [7.9, 0.025, 1.7, 0.15, 15.0], "240 to 260": [7.6, 0.026, 1.7, 0.15, 15.5], "260 to 280": [5.8, 0.017, 0.8, 0.11, 9.5], "280 to 300": [3.4, 0.01, 0.3, 0.07, 6.0], "300 to 320": [0.3, 0.002, 0.0, 0.04, 0.5], "320 to 340": [0.1, 0.001, 0.0, 0.02, 0.4]}}, "dielectric_response": {"method": "Perturbation theory in r²SCAN+rVV10 by our DFT code, on one shifted k-point, with the ions' part from the harmonic modes at Γ. One soft mode can dominate that part in a cell, so these are medians over cells 1, 2, 3, 4 and 5.", "known_error": "These weren't checked against measurements, and defect levels in a quenched cell's gap can inflate them. In 99 chalcogenide cells the electronic constant was a median 6% above that of a method in VASP, and the static one 9%. In cells 1, 2, 3, 4 and 5, the program warned that the k-points may be too few for this response.", "electronic_dielectric_constant": 11.6, "static_dielectric_constant": 15.8, "mean_born_charges_e": {"As": 0.26, "Ge": 2.06, "Se": -1.57, "Te": -0.96}}, "run_times": ["r²SCAN+rVV10 relaxation, perturbation theory with a field and Allen–Feldman sums in our DFT code, 6 runs (100 atoms): 958 to 1,113 s each on 16 vCPUs (AMD EPYC).", "r²SCAN+rVV10 relaxation, perturbation theory and Allen–Feldman sums in our DFT code (100 atoms): 896 s on 16 vCPUs (AMD EPYC)."]}